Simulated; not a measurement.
{"title": "A matched pair for the selective deposition of W: WF₆, with no inhibitor, on oxidised TiN and on SiO₂", "precursor": "WF₆ [tungsten hexafluoride]", "co-reactant": "H₂ [hydrogen]", "series": ["Selective deposition: WF₆ [tungsten hexafluoride], with no inhibitor, on two surfaces. The first is each member in turn, and the second is amorphous SiO₂ with 4.1 OH per nm²", "Selective deposition: each precursor, with no inhibitor, on two surfaces. The first is TiN(111), with a full layer of O in the places of the next N, and H on one O in three, and the second is amorphous SiO₂ with 4.1 OH per nm²"], "method": "Plane-wave PAW DFT, on periodic slabs. Learned potentials quenched any glass and proposed the poses and paths, and r²SCAN+rVV10 refined the lowest, so it gives the structures, bond lengths and charges. The other functionals' energies are single points on those structures, with hybrids only where the slab has a gap. A lower pose or path may exist, and only a few sorts of first reaction were searched.", "known_errors": "Such calculations failed our test of whether they predict a measured selectivity. A kinetic rule, which we fixed beforehand, turned their energies into a call of growth on one surface, on the other, or with no selectivity. It was right for 22 of 50 published cases (44%), where always saying “no selectivity” is right for 25. Of the 25 selective cases it got 6 and had 3 backwards, and it called 9 of the other 25 selective. Where all the functionals agreed it was right for 19 of 38. On 24 further cases it got 11, as does that same guess. This tests the slabs, the energies and that rule together, and says nothing of any one energy's accuracy. The simpler comparisons of rates that are given here weren't tested themselves, and neither they nor the methods' agreement should be read as a forecast of whether or where a film grows. Each surface is one small, ideal patch, which is taken to stay as it is. A rate is that of the most reactive site that was found, however scarce, so a face with few such sites can seem as reactive as one with many. Steps, grain boundaries, dirt, later reactions, the precursor's decomposition in the gas and the growth of nuclei are left out, so a ratio of first steps' rates isn't a film's selectivity. This method's transition states missed our check against measurements: r²SCAN+rVV10 put 18 of 19, mostly of small molecules on silicon and metals, lower against the gas than experiments do, and was off by 0.38 eV on average (76% of their mean size, or 3.7 decades in a rate at 250 °C), and rev-vdW-DF2 by 0.30 eV (59%). A second check judged r²SCAN+rVV10's mean errors by pass marks that we fixed beforehand. Its measurements are mostly of small molecules, and its desorptions mostly of weakly bound ones, near 200 K. The 55 free-energy barriers to desorption from metals were 22% off, mostly too high, which passes, but is no better than guessing one value for all (rev-vdW-DF2 was 30% off, mostly too low, and misses). Without Au and Ag r²SCAN+rVV10's error is 32%, which would miss. The 31 on bare oxides and graphite were 18% off, which passes (rev-vdW-DF2 was 29% off, and misses). The 20 prefactors of desorption were 1.5 decades off, mostly too high, which only just passes, but is no better than guessing one value for all. The 16 free-energy barriers to a first reaction on metals were 26% off, mostly too low, which misses (rev-vdW-DF2 was 26% off, mostly too low, and misses). The 14 free-energy barriers to a layer's decomposition on metals were 51% off, mostly too high, which misses, and is no better than guessing one value for all (rev-vdW-DF2 was 50% off, and misses). The worst was four times too high, in a perfect layer that left its fragments no free site, and 3 more layers gave no value. The 10 chances that a precursor reacts at a collision were 4.2 decades off, too high in 8, which misses, and is no better than guessing one value for all (rev-vdW-DF2 was 4.0 decades off, too high in 8, and misses). About half of those references are our estimates from the dose that saturates a face, whereas the calculation is for its best site. The 12 chances that H₂ or CH₄ reacts at a collision with a metal were 1.6 decades off, too high in 12, which passes (rev-vdW-DF2 was 1.0 decades off, too high in 10, and passes). The 43 full layers' densities were 27% off, which misses. On metals the outcome was right for 42 of 43 molecules that react on heating, and 18 of 27 that leave whole, which misses. Another 5 of its slowest cases hadn't ended. No rate was checked for a precursor of Mo, Ru or Hf, on a native oxide, or for any precursor on a layer. Our oxidised TiN ends in a closed, ordered layer, in which each O is bonded to three Ti, with no terminal OH or open Ti. In r²SCAN+rVV10 at 250 °C, eight inhibitors reacted 3 to 26 decades more slowly on it than on our amorphous TiO₂, so a real, disordered oxide on TiN may be far more reactive. The SiO₂ slab isn't in its lowest form. The values here count from the slab as it was prepared, unless they say otherwise.", "definitions": "Energies are electronic ones, in eV, with no zero-point term. A binding energy, a top and a reaction energy count from the surface and the molecule apart, and are negative where they lie lower. A reaction's top is its highest saddle, or what stands in for one, and its products may lie higher still. Its barrier is that top above the whole molecule's bound state, as it's given. No barrier was searched between that state and the gas or a path's start, so the desorption barrier is taken as the binding's size. A reaction's values are those of the site where its path was followed, and its product may lie lower at another. A table of the fastest reaction's rates takes each method's own fastest at each temperature. A star marks what is bound to the surface, and ·H a molecule or ligand that has taken up a hydrogen.", "rates": {"about": "Rates are by transition-state theory, from each named method's energies on r²SCAN+rVV10's structures, with a value for each temperature. The spread is the range of the methods' logarithms. rev-vdW-DF2 and optB88-vdW are close kin, so their agreement shows little. Gases are ideal, with their translation, rigid rotation, symmetry number and spin. Calculated vibrations are r²SCAN+rVV10's harmonic ones, of the whole molecule and of the surface's light atoms that it engages. A small imaginary one counts as real, and any under 50 cm⁻¹ is raised to that. Estimated vibrations come from a rule of ours, which turns a gas's rigid motions into soft vibrations and is fitted to calculated ones, so their prefactors are only typical ones. On 919 calculated states, most of them outside that fit, it misses the free energy's thermal part by 12% on average (about 13-fold in a rate at 280 °C), and by far more with bulky ligands, so it's shifted to match a like calculated state where there is one. Every site is taken to cover 0.2 nm², to match the calculated one, to ignore its neighbours and to trap each molecule that strikes it while it's empty. Desorption follows from that by detailed balance. “At once” marks a constant over kT/h, about 10¹³ s⁻¹, where this theory fails and no spread is given. A reaction's rate is how fast an unreacted site is converted for good, if that were its only reaction. A product can fall back until its by-product leaves, or until a further step uses it up, which is assumed to take a second. Only the time that a site spends unreacted is counted, so a rate can exceed that step's. The rate includes the wait for a molecule, so it can't exceed the collisions, and methods that all reach that limit may still differ on the barrier. Tunnelling, other conformers and a weakly bound molecule's free gliding are left out, so the spread isn't the whole error. These are single steps on an ideal face, and not rates of growth.", "celsius": [250, 400, 550], "pressures_Pa": {"precursor": 10, "co-reactant": 100}}, "surfaces": {"oxidised TiN": {"is": "TiN(111), with a full layer of O in the places of the next N, and H on one O in three", "note": "The full, ordered layer is an idealised ending.", "work_function_eV": {"r²SCAN+rVV10": 3.53}}, "SiO₂": {"is": "amorphous SiO₂ with 4.1 OH per nm²", "note": "This is one patch of 1.5 nm² of one glass, whose sites differ from each other and from other patches'. It has strained small rings, and hollows about 5 Å deep.", "slab's_band_edges_from_the_vacuum_eV": {"r²SCAN+rVV10": {"highest_filled": -8.15, "lowest_empty": -1.93}, "HSE06-D3(BJ)": {"highest_filled": -9.09, "lowest_empty": -1.75}}}}, "precursor_on_the_clean_surfaces": {"oxidised TiN": {"cell": "0.93 nm², 112 atoms before the gas, 3×3 k-points and 570 eV", "doubts": ["Some of these results are doubtful; see the notes after them."], "whole_molecule": {"held_by": "its charge, as an ion, with 3 hydrogen bonds between its F and the face's H", "shortest_distances_Å": {"its F to the face's H": 1.84}, "its_most_stretched_bond": "W–F, by 3%", "bader_charge_of_the_bound_molecule_e": -0.5, "binding_energy_eV": {"r²SCAN+rVV10": -0.97, "rev-vdW-DF2": -0.76, "optB88-vdW": -0.92, "spread": "0.21 eV (22%)"}, "vibrations": "calculated", "desorption": {"log10_prefactor_per_second_at_400_C": 15.1, "log10_rate_constant_per_second": {"r²SCAN+rVV10": [6.8, 8.7, 9.8], "rev-vdW-DF2": [8.8, 10.3, 11.1], "optB88-vdW": [7.3, 9.1, 10.2], "spread": [2.0, 1.6, 1.3]}}}, "fastest_reaction_by_r²SCAN+rVV10_at_400_C": {"equation": "O–H* + WF₆ → O–WF₅* + HF", "sort": "exchange of its F with the face's O–H", "lengths_at_its_top_Å": {"O–H, parting": 1.64, "H–F, forming": 0.95, "W–O, forming": 2.1}, "barrier_eV": {"r²SCAN+rVV10": 0.63, "rev-vdW-DF2": 0.8, "optB88-vdW": 0.75, "spread": "0.17 eV (27%)"}, "top_eV": {"r²SCAN+rVV10": -0.34, "rev-vdW-DF2": 0.04, "optB88-vdW": -0.17, "spread": "0.38 eV (112%)"}, "reaction_energy_with_the_by_product_in_the_gas_eV": {"r²SCAN+rVV10": -0.19, "rev-vdW-DF2": 0.01, "optB88-vdW": -0.15, "spread": "0.20 eV (105%)"}, "desorption_barrier_of_the_by_product_eV": {"r²SCAN+rVV10": 0.48, "rev-vdW-DF2": 0.43, "optB88-vdW": 0.47, "spread": "0.05 eV (10%)"}, "vibrations": "calculated", "log10_prefactor_per_second_at_400_C": 11.6}, "log10_rate_of_the_fastest_reaction_per_site_per_second": {"r²SCAN+rVV10": [3.1, 2.5, 2.1], "rev-vdW-DF2": [-0.5, -0.4, -0.2], "optB88-vdW": [1.5, 1.2, 1.1], "spread": [3.6, 2.9, 2.3]}, "notes_on_the_results": {"doubts": ["The bound molecule is an ion, with a Bader charge of -0.5 e and no bond to the face. Its periodic images repel it, so a lone one would bind more strongly."]}}, "SiO₂": {"cell": "1.45 nm², 101 atoms before the gas, 1×1 k-points and 570 eV", "whole_molecule": {"held_by": "1 hydrogen bond between its F and the face's H", "shortest_distances_Å": {"its F to the face's H": 2.2}, "bader_charge_of_the_bound_molecule_e": -0.03, "binding_energy_eV": {"r²SCAN+rVV10": -0.57, "rev-vdW-DF2": -0.43, "optB88-vdW": -0.65, "HSE06-D3(BJ)": -0.63, "ωB97M-V": -0.55, "spread": "0.22 eV (39%)"}, "vibrations": "calculated", "desorption": {"log10_prefactor_per_second_at_400_C": 15.4, "log10_rate_constant_per_second": {"r²SCAN+rVV10": [11.3, 12.2, 12.8], "rev-vdW-DF2": [12.6, "at once", "at once"], "optB88-vdW": [10.4, 11.6, 12.2], "HSE06-D3(BJ)": [10.6, 11.7, 12.4], "ωB97M-V": [11.5, 12.4, 12.9], "spread": [2.2, null, null]}}}, "fastest_reaction_by_r²SCAN+rVV10_at_400_C": {"equation": "O–H* + WF₆ → O–WF₅* + HF", "sort": "exchange of its F with the face's O–H", "lengths_at_its_top_Å": {"O–H, parting": 1.03, "H–F, forming": 1.39, "W–O, forming": 2.04}, "barrier_eV": {"r²SCAN+rVV10": 0.52, "rev-vdW-DF2": 0.63, "optB88-vdW": 0.76, "HSE06-D3(BJ)": 0.72, "ωB97M-V": 0.64, "spread": "0.24 eV (46%)"}, "top_eV": {"r²SCAN+rVV10": -0.05, "rev-vdW-DF2": 0.2, "optB88-vdW": 0.11, "HSE06-D3(BJ)": 0.09, "ωB97M-V": 0.09, "spread": "0.25 eV"}, "reaction_energy_with_the_by_product_in_the_gas_eV": {"r²SCAN+rVV10": 0.13, "rev-vdW-DF2": 0.19, "optB88-vdW": 0.09, "HSE06-D3(BJ)": 0.04, "ωB97M-V": 0.08, "spread": "0.15 eV (115%)"}, "the_same_with_the_product_settled_to_a_lower_form_which_the_rates_do_not_use_eV": {"r²SCAN+rVV10": 0.02, "rev-vdW-DF2": 0.12, "optB88-vdW": 0.0, "HSE06-D3(BJ)": -0.03, "ωB97M-V": -0.05, "spread": "0.17 eV"}, "desorption_barrier_of_the_by_product_eV": {"r²SCAN+rVV10": 0.49, "rev-vdW-DF2": 0.43, "optB88-vdW": 0.45, "HSE06-D3(BJ)": 0.42, "ωB97M-V": 0.4, "spread": "0.09 eV (18%)"}, "vibrations": "calculated", "log10_prefactor_per_second_at_400_C": 10.5}, "log10_rate_of_the_fastest_reaction_per_site_per_second": {"r²SCAN+rVV10": [-0.7, -0.8, -0.8], "rev-vdW-DF2": [-3.1, -2.6, -2.3], "optB88-vdW": [-2.2, -1.9, -1.8], "HSE06-D3(BJ)": [-2.0, -1.8, -1.7], "ωB97M-V": [-2.1, -1.9, -1.7], "spread": [2.4, 1.8, 1.5]}, "other_reactions": [{"equation": "WF₆ → WF₅* + F*, opening one of the face's Si–O bonds", "r²SCAN+rVV10": {"top_eV": 0.28, "reaction_energy_eV": -1.06}, "notes_on_the_results": {"doubts": ["At 400 °C its product mostly falls back."]}}]}}, "co_reactant_on_the_clean_surface": {"oxidised TiN": {"cell": "0.93 nm², 112 atoms before the gas, 3×3 k-points and 540 eV", "whole_molecule": {"held_by": "no bond or hydrogen bond, going by distances", "shortest_distances_Å": {"its H to the face's H": 2.23}, "bader_charge_of_the_bound_molecule_e": 0.0, "binding_energy_eV": {"r²SCAN+rVV10": -0.08, "rev-vdW-DF2": -0.08, "optB88-vdW": -0.1, "spread": "0.02 eV"}, "vibrations": "calculated", "desorption": {"log10_prefactor_per_second_at_400_C": 12.5, "log10_rate_constant_per_second": {"r²SCAN+rVV10": [12.8, 12.8, 12.7], "rev-vdW-DF2": [12.8, 12.8, 12.7], "optB88-vdW": [12.6, 12.6, 12.6], "spread": [0.2, 0.2, 0.1]}}}, "fastest_reaction_by_r²SCAN+rVV10_at_400_C": {"equation": "OH* + H₂ → H* + H₂O", "sort": "condensation of its H–H with the face's O–H group", "lengths_at_its_top_Å": {"H–H, parting": 1.14, "H–O, forming": 1.04, "Ti–H, forming": 1.76}, "barrier_eV": {"r²SCAN+rVV10": 2.64, "rev-vdW-DF2": 2.62, "optB88-vdW": 2.71, "spread": "0.09 eV (3%)"}, "top_eV": {"r²SCAN+rVV10": 2.56, "rev-vdW-DF2": 2.54, "optB88-vdW": 2.6, "spread": "0.06 eV (2%)"}, "reaction_energy_with_the_by_product_in_the_gas_eV": {"r²SCAN+rVV10": 1.66, "rev-vdW-DF2": 1.53, "optB88-vdW": 1.62, "spread": "0.13 eV (8%)"}, "desorption_barrier_of_the_by_product_eV": {"r²SCAN+rVV10": 0.65, "rev-vdW-DF2": 0.59, "optB88-vdW": 0.62, "spread": "0.06 eV (9%)"}, "vibrations": "calculated", "log10_prefactor_per_second_at_400_C": 10.4}, "log10_rate_of_the_fastest_reaction_per_site_per_second": {"r²SCAN+rVV10": [-21.6, -16.0, -12.4], "rev-vdW-DF2": [-21.4, -15.8, -12.2], "optB88-vdW": [-22.0, -16.3, -12.6], "spread": [0.6, 0.5, 0.4]}, "other_reactions": [{"equation": "H₂ → H* + H*", "r²SCAN+rVV10": {"top_eV": 2.7, "reaction_energy_eV": 1.2}, "notes_on_the_results": {"doubts": ["At 400 °C its product mostly falls back."]}}]}}, "co_reactant_on_what_the_precursor_leaves_at_250_C": {"oxidised TiN": {"the_fragment": "It's the product of O–H* + WF₆ → O–WF₅* + HF. The fragment is taken as given. By r²SCAN+rVV10 at 250 °C and 10 Pa it forms at 10^3.1 s⁻¹ for each site. An atom that is called the face's may be the fragment's.", "cell": "0.93 nm², 117 atoms before the gas, 3×3 k-points and 570 eV", "whole_molecule": {"held_by": "no bond or hydrogen bond, going by distances", "shortest_distances_Å": {"its H to the face's H": 2.12}, "bader_charge_of_the_bound_molecule_e": 0.01, "binding_energy_eV": {"r²SCAN+rVV10": -0.1, "rev-vdW-DF2": -0.1, "optB88-vdW": -0.13, "spread": "0.03 eV (30%)"}, "vibrations": "calculated", "desorption": {"log10_prefactor_per_second_at_400_C": 12.1, "log10_rate_constant_per_second": {"r²SCAN+rVV10": [12.3, 12.2, 12.2], "rev-vdW-DF2": [12.2, 12.2, 12.2], "optB88-vdW": [12.0, 12.0, 12.0], "spread": [0.3, 0.2, 0.2]}}}, "fastest_reaction_by_r²SCAN+rVV10_at_400_C": {"equation": "WF₅* + H₂ → WHF₄* + HF", "sort": "transfer of its hydrogen to the fragment's F", "lengths_at_its_top_Å": {"H–H, parting": 1.02, "H–F, forming": 1.13, "W–H, forming": 1.83}, "barrier_eV": {"r²SCAN+rVV10": 1.77, "rev-vdW-DF2": 1.93, "optB88-vdW": 1.99, "spread": "0.22 eV (12%)"}, "top_eV": {"r²SCAN+rVV10": 1.67, "rev-vdW-DF2": 1.83, "optB88-vdW": 1.86, "spread": "0.19 eV (11%)"}, "reaction_energy_with_the_by_product_in_the_gas_eV": {"r²SCAN+rVV10": 1.29, "rev-vdW-DF2": 1.37, "optB88-vdW": 1.41, "spread": "0.12 eV (9%)"}, "desorption_barrier_of_the_by_product_eV": {"r²SCAN+rVV10": 0.14, "rev-vdW-DF2": 0.1, "optB88-vdW": 0.12, "spread": "0.04 eV (29%)"}, "vibrations": "calculated", "log10_prefactor_per_second_at_400_C": 9.6}, "log10_rate_of_the_fastest_reaction_per_site_per_second": {"r²SCAN+rVV10": [-13.2, -9.5, -7.2], "rev-vdW-DF2": [-14.8, -10.7, -8.1], "optB88-vdW": [-15.1, -11.0, -8.4], "spread": [1.9, 1.5, 1.2]}}, "SiO₂": {"the_fragment": "It's the product of O–H* + WF₆ → O–WF₅* + HF. The fragment is taken as given. By r²SCAN+rVV10 at 250 °C and 10 Pa it forms at 10^-0.7 s⁻¹ for each site. An atom that is called the face's may be the fragment's.", "cell": "1.45 nm², 106 atoms before the gas, 1×1 k-points and 570 eV", "whole_molecule": {"held_by": "no bond or hydrogen bond, going by distances", "shortest_distances_Å": {"its H to the face's O": 2.67}, "bader_charge_of_the_bound_molecule_e": 0.0, "binding_energy_eV": {"r²SCAN+rVV10": -0.09, "rev-vdW-DF2": -0.1, "optB88-vdW": -0.14, "HSE06-D3(BJ)": -0.12, "ωB97M-V": -0.11, "spread": "0.05 eV"}, "vibrations": "calculated", "desorption": {"log10_prefactor_per_second_at_400_C": 12.4, "log10_rate_constant_per_second": {"r²SCAN+rVV10": [12.6, 12.6, 12.5], "rev-vdW-DF2": [12.5, 12.5, 12.5], "optB88-vdW": [12.1, 12.2, 12.2], "HSE06-D3(BJ)": [12.3, 12.4, 12.4], "ωB97M-V": [12.4, 12.4, 12.4], "spread": [0.5, 0.4, 0.3]}}}, "fastest_reaction_by_r²SCAN+rVV10_at_400_C": {"equation": "WF₅* + H₂ → WHF₄* + HF", "sort": "transfer of its hydrogen to the fragment's F", "lengths_at_its_top_Å": {"H–H, parting": 1.02, "H–F, forming": 1.14, "W–H, forming": 1.86}, "barrier_eV": {"r²SCAN+rVV10": 1.64, "rev-vdW-DF2": 1.7, "optB88-vdW": 1.8, "HSE06-D3(BJ)": 1.7, "ωB97M-V": 1.76, "spread": "0.16 eV (10%)"}, "top_eV": {"r²SCAN+rVV10": 1.55, "rev-vdW-DF2": 1.6, "optB88-vdW": 1.65, "HSE06-D3(BJ)": 1.58, "ωB97M-V": 1.66, "spread": "0.11 eV (7%)"}, "reaction_energy_with_the_by_product_in_the_gas_eV": {"r²SCAN+rVV10": 1.51, "rev-vdW-DF2": 1.49, "optB88-vdW": 1.54, "HSE06-D3(BJ)": 1.25, "ωB97M-V": 1.25, "spread": "0.29 eV (19%)"}, "the_same_with_the_product_settled_to_a_lower_form_which_the_rates_do_not_use_eV": {"r²SCAN+rVV10": 1.37, "rev-vdW-DF2": 1.41, "optB88-vdW": 1.46, "HSE06-D3(BJ)": 1.16, "ωB97M-V": 1.11, "spread": "0.35 eV (26%)"}, "desorption_barrier_of_the_by_product_eV": {"r²SCAN+rVV10": 0.33, "rev-vdW-DF2": 0.25, "optB88-vdW": 0.26, "HSE06-D3(BJ)": 0.2, "ωB97M-V": 0.22, "spread": "0.13 eV (39%)"}, "vibrations": "calculated", "log10_prefactor_per_second_at_400_C": 9.7}, "log10_rate_of_the_fastest_reaction_per_site_per_second": {"r²SCAN+rVV10": [-12.3, -8.8, -6.6], "rev-vdW-DF2": [-12.8, -9.2, -6.9], "optB88-vdW": [-13.3, -9.6, -7.2], "HSE06-D3(BJ)": [-12.6, -9.0, -6.8], "ωB97M-V": [-13.3, -9.6, -7.3], "spread": [1.0, 0.8, 0.7]}}}, "comparison": {"about": "These are calculated steps on ideal slabs, and no forecast of whether or where a film grows, even where the methods agree. A rule that we built on such steps called 22 of 50 published cases of selective deposition rightly (44%), where always saying “no selectivity” gets 25. What follows comes from the same states as the rates above. The precursor's uptake is how often an empty site gains it for at least a second. Where the bound molecule stays that long, every collision is assumed to count, less any that a calculated saddle before that state turns back. Otherwise it's the collisions times the chance of its likeliest reaction that leaves its central atom there. It has a range where a product can fall back or carry that atom off, or where the whole molecule, if it ignored its neighbours, would fill most sites but leaves within a second, as the further step that uses that state up takes a second or no time. Where r²SCAN+rVV10 has a by-product leave within that second, its calculated exit is the further step, and gives no range.", "log10_of_the_precursor's_uptake_on_oxidised TiN_over_that_on_SiO₂": {"r²SCAN+rVV10": [3.8, 3.3, 3.0], "rev-vdW-DF2": [2.5, 2.3, 2.1], "optB88-vdW": [3.7, 3.1, 2.8], "spread": [1.3, 1.0, 0.9]}, "at_400_C": "By r²SCAN+rVV10, on oxidised TiN the precursor is taken up by reacting (O–H* + WF₆ → O–WF₅* + HF), at about 10^3 s⁻¹. On SiO₂ the precursor is taken up by reacting (O–H* + WF₆ → O–WF₅* + HF), at about 10^-1 s⁻¹. Its calculated uptake is at least tenfold faster on oxidised TiN by all 3 methods."}, "run_times": {"about": "Measured hours of all the calculations that this pair draws on, most of which other records share. A card is a GPU.", "programs": ["dft", "dft", "PET-MAD-S 1.6.0", "simple-dftd3 1.7"], "r²SCAN+rVV10": {"core_hours": 1214.9}, "rev-vdW-DF2": {"core_hours": 53.13}, "optB88-vdW": {"core_hours": 54.16}, "HSE06-D3(BJ)": {"core_hours": 14.02, "card_hours": 0.02}, "ωB97M-V": {"core_hours": 41.17, "card_hours": 0.03}, "searches, and other runs": {"core_hours": 183.27, "card_hours": 0.09}}}